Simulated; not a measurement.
{"formula": "BaIn2Si3O10", "space_group": "P2_1/m", "property": "relaxed structure and formation energy", "method": {"name": "r²SCAN", "program": "dft", "known_error": "On oxides and halides in our tests, it missed measured formation enthalpies by 0.07 eV per atom and volumes by 1% on average. Its competing phases and elements may have used one too. Put on one zero, their energies agreed within 0.13 meV per atom in nine of ten, but about one magnetic run in fifty ended in another state."}, "notes": ["A learned potential took the relaxation's first steps, and DFT finished it. No distortion of lower symmetry was looked for, except any that an order of spins or orbitals brings, so the crystal may be unstable against one.", "The hull is built from a list of measured and predicted phases of these elements, in the same method. Most of those were relaxed by a learned potential and then loosely by DFT, which in a few left the potential's cell as it was.", "A label such as Si1 counts that element's sites, in the structure's order.", "The formation energy is relative to bcc Ba, tetragonal In, diamond Si and O₂ molecules.", "Our list of phases has no other structure of this formula, so none was compared.", "The gap in r²SCAN is typically 20 to 30% too narrow, by our tests."], "structure": {"cell": {"a": 5.34, "b": 11.995, "c": 6.651, "beta": 106.5}, "sites": [["Ba", "2e", 0.2442, 0.25, 0.4781], ["In", "4f", 0.1569, 0.6, 0.1785], ["Si", "2e", 0.423, 0.25, 0.0115], ["Si", "4f", 0.3005, 0.5569, 0.709], ["O", "2e", 0.122, 0.25, 0.8686], ["O", "2e", 0.6387, 0.25, 0.8828], ["O", "4f", 0.0952, 0.5475, 0.8535], ["O", "4f", 0.1493, 0.6177, 0.4921], ["O", "4f", 0.4399, 0.0592, 0.6918], ["O", "4f", 0.4612, 0.1419, 0.1651]], "relaxed_in": "r²SCAN", "before_relaxation": {"source": "a guess, made by putting other elements into another crystal's structure, and relaxing or resizing it with learned potentials", "space_group": "P2_1/m", "cell": {"a": 5.335, "b": 12.02, "c": 6.637, "beta": 106.44}, "sites": [["Ba", "2e", 0.2444, 0.25, 0.4778], ["In", "4f", 0.156, 0.6001, 0.179], ["Si", "2e", 0.4244, 0.25, 0.0115], ["Si", "4f", 0.3011, 0.5569, 0.7092], ["O", "2e", 0.1234, 0.25, 0.8675], ["O", "2e", 0.6406, 0.25, 0.8826], ["O", "4f", 0.0953, 0.5472, 0.854], ["O", "4f", 0.1495, 0.6182, 0.493], ["O", "4f", 0.4401, 0.0591, 0.6912], ["O", "4f", 0.4606, 0.1418, 0.1647]]}}, "values": {"formation_energy_eV_per_atom": -2.755, "energy_above_hull_meV_per_atom": 0, "cohesive_energy_eV_per_atom": 5.83, "band_gap_eV": 3.81, "gap_is_direct": false, "least_direct_gap_eV": 3.85, "density_g_per_cm3": 4.97, "volume_Å3_per_atom": 12.76, "magnetic_order": "none", "dimensions_of_bonding": 3, "is_polar": false, "nearest_neighbours_Å": {"Si–O": 1.6, "In–O": 2.11, "Ba–O": 2.69}, "neighbours": {"Ba": "10 O (8 at 2.69 to 2.95 and 2 at 3.43 Å) and 2 Si at 3.40 and 3.50 Å [2 more O at 3.56 Å]", "In": "6 O at 2.11 to 2.30 Å", "Si1 and Si2": "4 O at 1.60 to 1.66 Å [SiO₄ tetrahedron, angles 105 to 117°]", "O1 and O2": "1 Si at 1.62 Å, 2 In at 2.20 to 2.30 Å and 1 Ba at 2.85 to 2.91 Å", "O3": "1 Si at 1.65 Å, 2 In at 2.18 and 2.20 Å and 1 Ba at 3.43 Å", "O4 and O5": "1 Si at 1.60 to 1.61 Å, 1 In at 2.11 to 2.14 Å (Si–O–In 127 to 134°) and 1 Ba at 2.69 to 2.74 Å", "O6": "2 Si at 1.63 and 1.66 Å (138° apart) and 1 Ba at 2.95 Å"}, "shortest_distances_of_other_pairs_Å": {"Si–Si": 3.07, "In–Si": 3.33, "In–In": 3.45, "Ba–In": 3.81}, "lowest_mixture_of_other_formulas": [{"formula": "BaSi2O5", "space_group": "Pnma", "share_of_atoms": 0.5, "formation_energy_eV_per_atom": -3.175, "structure_is_from": "the Materials Project"}, {"formula": "In2Si2O7", "space_group": "C2/m", "share_of_atoms": 0.344, "formation_energy_eV_per_atom": -2.511, "structure_is_from": "the Materials Project"}, {"formula": "In2O3", "space_group": "Ia-3", "share_of_atoms": 0.156, "formation_energy_eV_per_atom": -1.851, "structure_is_from": "the Materials Project"}], "energy_above_that_mixture_meV_per_atom": -15}, "notes_on_the_results": {"notes": ["Through its 10 O, Ba shares edges with 4 In and 4 Si, and corners with 4 In and 4 Si. Through its 6 O, In shares edges with 2 Ba and 2 In, and corners with 2 Ba and 6 Si. Through its 4 O, Si1 shares edges with 2 Ba, and corners with 4 In and 2 Si (Si–O–Si 138°). Through its 4 O, Si2 shares an edge with 1 Ba, and corners with 2 Ba, 4 In and 1 Si (Si–O–Si 138°).", "The relaxed crystal is itself among the listed phases, one built by analogy with a form of BaSc₂Si₃O₁₀.", "No moments survive from a start with parallel spins.", "The band gap is indirect, from the zone-boundary point k = (0, 0, 0.5) to Γ. The least direct gap lies at Γ. Here k is in the reciprocal axes of the conventional cell."]}, "run_times": {"relaxation_and_ground_state": ["The learned potential PET-MAD, first guess at the structure, which DFT may not use (32 atoms): 20 s on 4 vCPUs (AMD EPYC).", "r²SCAN single point, 2 runs (32 atoms): 13 s (24 k-points, spin-polarised) and 19 s (96 k-points) on 16 vCPUs (AMD EPYC).", "r²SCAN relaxation (32 atoms, 24 k-points, 5 steps): 11 s on 16 vCPUs (AMD EPYC).", "r²SCAN single point with band energies, 2 runs (32 atoms, 24 k-points): 14 s (bands at 21 k-points) and 23 s (bands at 68 k-points) on 16 vCPUs (AMD EPYC).", "Together these used 23 vCPU-minutes."]}}